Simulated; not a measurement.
{"formula": "LaYTe3", "space_group": "Cmcm", "property": "point defect", "of": {"defect": "Y vacancy"}, "method": {"name": "r²SCAN+rVV10 supercell at one k-point, searched from several starting structures in PBEsol, corrected for its size, and set against HSE06's band edges", "program": "VASP 6.6.1, with our DFT code for the band edges and the permittivity, and pydefect 0.10.1 for the correction"}, "notes": ["Charges from +1 to −3 were calculated, in a supercell of 50 atoms whose images lie 10.9 Å apart. There, at one mean-value k-point, away from Γ, VASP relaxed 16 defect structures with PBEsol, and then, with r²SCAN+rVV10, the best at each charge that the defect held. A relaxation stops, often at its first step in the second functional, once it is predicted to gain under 4 meV more in the first or 8 meV in the second, and that gain is counted. One that runs out of steps may have up to 50 meV left. The size correction (after Kumagai and Oba) uses a static permittivity of 17 to 20 by axis.", "Only the nearest neighbours are listed, so longer bonds may be left out.", "The remaining notes are on the crystal's structure and ground state.", "With spin–orbit coupling a gap in r²SCAN+rVV10 is usually too narrow, so it needn't be nearer the real one than the gap without."], "caution": "Some of these results are doubtful; see the notes after them.", "structure": {"cell": {"a": 4.362, "b": 14.216, "c": 10.85}, "sites": [["La", "4c", 0, 0.25, 0.25], ["Y", "4a", 0, 0, 0], ["Te", "4c", 0, 0.9134, 0.25], ["Te", "8f", 0, 0.3549, 0.562]], "relaxed_in": "r²SCAN+rVV10", "starting_structure": "a calculated one from the Alexandria database"}, "values": {"host_band_gap_eV": 0.57, "stable_charges": [0, -1, -2, -3], "transition_levels": [{"charges": "0/-1", "above_valence_band_eV": 0.02, "below_conduction_band_eV": 0.55, "kind": "shallow acceptor"}, {"charges": "-1/-2", "above_valence_band_eV": 0.07, "below_conduction_band_eV": 0.5, "kind": "shallow acceptor"}, {"charges": "-2/-3", "above_valence_band_eV": 0.15, "below_conduction_band_eV": 0.42, "kind": "shallow acceptor"}], "formation_energy_with_fermi_level_at_valence_band_top_eV": {"+1": 2.83, "0": 2.71, "-1": 2.72, "-2": 2.79, "-3": 2.94}, "formation_energy_with_fermi_level_in_mid_gap_eV": 2.09, "growth_for_these_energies": {"favours_the_defect": "most", "chemical_potentials_from_elements_at_0_K_eV": {"Y": -3.56}, "in_equilibrium_with": ["solid Y₂Te₃ from the Materials Project", "solid La₃YTe₆ (structure by analogy)", "solid La₆Te₁₁ from our own calculations"]}, "opposite_growth": {"chemical_potentials_from_elements_at_0_K_eV": {"Y": -1.62}, "in_equilibrium_with": ["solid Y₂Te₃ from the Materials Project", "solid Y₃Te₄ (structure by analogy)"], "adds_to_formation_energy_eV": 1.93}}, "ground_state": {"method": "r²SCAN+rVV10", "program": "our DFT code", "energy_above_hull_meV_per_atom": 5, "magnetic_order": "none"}, "notes_on_the_results": {"notes": ["Aligned by the mean electrostatic potential, HSE06's valence-band top lies 0.19 eV below r²SCAN+rVV10's, and its conduction-band bottom 0.07 eV above r²SCAN+rVV10's, whose gap is 0.31 eV with the supercell's settings. These values leave out spin–orbit coupling, which narrows the ground state's gap by 0.17 eV. Unless it is said below, a deep level stays put while those edges move, so its depth changes by that edge's shift.", "The level (0/−1) is shallow: no deeper state of its hole was found by a search that began in PBEsol, and a hydrogen-like model with a calculated band mass of 0.44 free-electron masses binds it by roughly 0.017 eV. The level (−1/−2) is shallow: no deeper state of its hole was found by a search that began in PBEsol, and a hydrogen-like model with a calculated band mass of 0.44 free-electron masses binds it by roughly 0.066 eV. The level (−2/−3) is shallow: no deeper state of its hole was found by a search that began in PBEsol, and a hydrogen-like model with a calculated band mass of 0.44 free-electron masses binds it by roughly 0.15 eV. No positive state was found to be stable in the gap (though +1 misses by only 0.12 eV).", "At a charge of −3, its 6 nearest Te (at first 2.98 to 3.08 Å away) move about 0.05 Å inwards.", "At a charge of +1 it or the atoms near it can rearrange, but the best such structure that was found misses being stable by 0.12 eV where it comes nearest: one Te atom nearby moves 2.2 Å towards the site, and then has 2 Te at 2.87 Å and 1 La at 3.33 Å.", "These energies put the crystal 5 meV per atom above its competing phases of other formulas, which is within the functional's error, so it is taken as level with them, which narrows the chemical potentials' range or fixes them.", "At a charge of −1 or above, the vacancy's holes can bond the anions around it in many ways. So further starting structures brought those anions together, or moved one towards the empty site. The most promising new structures, if any, were also relaxed in r²SCAN+rVV10, and count where it finds them clearly lower. A still lower one isn't ruled out. Much of the conduction-band bottom lies on La, whose 4f levels r²SCAN+rVV10 misplaces, so the defect's levels are less sure than usual.", "The remaining notes are on the crystal's structure and ground state.", "In r²SCAN+rVV10, a gap as narrow as this crystal's is often half the real one, or less."], "on_the_method": {"known_error": "This sort of defect wasn't checked systematically, but donors' levels deeper than 0.1 eV were 0.4 eV from measured ones on average, and anion vacancies' 0.6 eV; formation energies were 0.5 eV off for Schottky and Frenkel pairs, nearly all in halides, and a like calculation of neutral oxygen vacancies was 0.8 eV off."}}, "run_times": {"this_property": ["Our DFT code, r²SCAN single point, 2 runs (10 atoms): 12 s (48 k-points) and 18 s (108 k-points) on 4 vCPUs (AMD EPYC).", "Our DFT code, r²SCAN single point with band energies (10 atoms, 80 k-points, bands at 102 k-points): 14 s on 16 vCPUs (AMD EPYC).", "Our DFT code, r²SCAN single point with band energies (10 atoms, 80 k-points, bands at 19 k-points): 16 s on 4 vCPUs (AMD EPYC).", "Our DFT code, HSE06 single point with band energies (10 atoms, 48 k-points, bands at 1 k-point): 4.0 min on 16 vCPUs (AMD EPYC).", "Our DFT code, r²SCAN single point with band energies (10 atoms, 81 k-points, bands at 4 k-points): 12 s on 4 vCPUs (AMD EPYC).", "Our DFT code, r²SCAN DFPT Γ-point phonons, permittivity and Born charges with their ground state (10 atoms, 108 k-points, further k-points of its own for the field's response): 1.9 min on 16 vCPUs (AMD EPYC).", "pydefect, finite-size charge corrections, 18 runs: 2 to 3 s each on 4 vCPUs, summing to 43 s.", "Its runs, timed or not, include those on the perfect crystal, and any on an element, but not those behind its hull of competing phases."]}}